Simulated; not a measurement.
{"what": "The passage of one Ti atom through monolayer 1H-WS₂ with two neighbouring empty S columns.", "series": ["Metals through monolayer 1H-WS₂ with two neighbouring empty S columns (the metal changes)", "Ti through openings in monolayer 1H-WS₂ (the opening changes)"], "method": "Plane-wave PAW DFT in our DFT code, with a smooth cutoff about 360 eV, Gaussian smearing of 0.01 eV, a dipole correction and a search for lower electronic states at each minimum and top. Structures, and every value that names no other method, are from r²SCAN+rVV10 on Γ alone, at its own lattice constant. The values of HSE06+rVV10, rev-vdW-DF2, RPBE are single points at those structures, and not their own minima or saddles. HSE06's rVV10 has our DFT code's own fitted damping. RPBE has no dispersion. Each value under energies includes the change that r²SCAN+rVV10 gave on a Γ-centred 3×3 k-mesh. The periodic cell is neutral, with one guest, and the sheet free-standing, with no substrate, metal film or field. Energies are static, with no zero-point or thermal terms, and with collinear spin and no spin–orbit coupling.", "search": "The learned potential PET-MAD-S 1.6 proposed the structures: it dropped the atom on up to ten spots of each face (or of one, where they're alike) and put it at 16 random places in the sheet, all within 3.0 Å of the defect's middle, and relaxed 13 ways through, of which 3 had their minima relaxed in DFT. The minima and tops given here were then relaxed in r²SCAN+rVV10, with every atom free and the cell fixed, the tops by a climbing elastic band. The atom was also dropped into the widest channel in r²SCAN+rVV10 itself. The path is the lowest over all those hops, which may be joined through copies by symmetry. Hops that looked far lower than the highest weren't climbed. No path was tried on which the atom stays behind in place of one of the sheet's, so a lower route may exist.", "lab_check": "The barriers are unchecked, as we found no measured one for a metal's passage through a known opening. Against related measurements, mostly on supported sheets or bulk crystals, r²SCAN+rVV10 missed two of our marks. Taking a top under the free atom's energy plus 0.3 eV as passable, it gave 4 of 5 reported outcomes (3 of them inferred with DFT's help), but not the only one that was blocked, Au at bilayer silica. For K on graphene it gave a binding 46% (0.46 eV) stronger, and a height just over 7% lower, than those on graphite, against marks of 25% and 7%. It met our marks on 6 bond lengths in graphene's holes (1.2% off on average; 4 are EXAFS fits of N-doped carbon powders) and on adatoms' sites and magnetism (5 of 6 right, but not Co's site).", "known_errors": "The search can miss a lower path or minimum. A second one, with other random starts and twice the effort, moved 5 of 58 random cases' barriers by over 0.1 eV: one down by 0.4 eV (53%), and four up by 8 to 14%. Another learned potential led DFT to a barrier over 0.1 eV lower in 2 of 27 (by 4 to 5%), and to such a deeper minimum in 1 of 28 (by 7% of its binding). Cells about twice as large moved 10 barriers by 0.05 eV on average (1.5% of their mean, but 45% of the smallest), and their binding energies by up to 7%, though the cases that depend most on the k-mesh weren't among them. In 4 cases VASP, on the same structures, differed by up to 0.02 eV in the barrier (at most 8%) and up to 0.13 eV in the binding energy (29% of that one).", "definitions": "A minimum counts if the guest has pulled none of the sheet's atoms from its place and lies within 3.8 Å of the defect's axis, or else only where no other was found. A landing is the lowest such one that an atom dropped from that side relaxed into, which can lie within the sheet, or at which the proposed paths stopped at over 2.1 Å from the middle on that side, if the way from there has the same top. A barrier is the path's top over that landing, so it leaves out the energy to get away again afterwards. The binding energy is the free atom's and the empty sheet's, less that of the deepest minimum that counts, which needn't lie on the path. A height is over the sheet's middle plane, as that lies about the atom. The solid metal is hcp Ti.", "empty_sheet": {"cell": "W27S50", "unstrained_lattice_constant_A": 3.17, "faces_are_alike": true, "widest_straight_channel_radius_to_the_nuclei_A": 1.65, "cell_moment_muB": {"r²SCAN+rVV10": 0.0, "HSE06+rVV10": 0.0, "rev-vdW-DF2": 0.0, "RPBE": 0.0}, "highest_filled_and_lowest_empty_level_from_the_upper_vacuum_eV": {"r²SCAN+rVV10": [-5.85, -5.03], "HSE06+rVV10": [-6.12, -4.89]}, "about": "This is the lowest form that was found from starts near the plain cut. One whose atoms have hopped to other sites could be lower.", "largest_move_as_the_opening_relaxed_A": 0.28}, "free_atom_moment_muB": {"r²SCAN+rVV10": 4.0, "HSE06+rVV10": 2.0, "rev-vdW-DF2": 3.47, "RPBE": 3.67}, "outcome": "In r²SCAN+rVV10 the cell's moment is 0 μB at the upper landing and 2 at the top, so the barrier assumes that the spin changes freely on the way. In r²SCAN+rVV10 the opening holds the atom 3.2 eV more tightly than the perfect sheet does, so getting away costs more than passing.", "energies": {"barrier_from_above_eV": {"r²SCAN+rVV10": 2.84, "HSE06+rVV10": 2.95, "rev-vdW-DF2": 2.98, "RPBE": 3.05}, "binding_energy_eV": {"r²SCAN+rVV10": 5.11, "HSE06+rVV10": 5.04, "rev-vdW-DF2": 5.49, "RPBE": 4.7}, "top_over_the_free_atom_eV": {"r²SCAN+rVV10": -2.27, "HSE06+rVV10": -2.09, "rev-vdW-DF2": -2.51, "RPBE": -1.65}, "deepest_minimum_over_the_solid_metal_eV": {"r²SCAN+rVV10": -0.23}, "top_over_the_solid_metal_eV": {"r²SCAN+rVV10": 2.61}, "deepest_minimum_over_an_adatom_on_the_perfect_sheet_eV": {"r²SCAN+rVV10": -3.23, "HSE06+rVV10": -3.39, "rev-vdW-DF2": -3.33, "RPBE": -3.16}, "top_over_an_adatom_on_the_perfect_sheet_eV": {"r²SCAN+rVV10": -0.39, "HSE06+rVV10": -0.44, "rev-vdW-DF2": -0.34, "RPBE": -0.11}}, "agreement": {"barrier_from_above": "The 4 functionals span 0.21 eV (7% of r²SCAN+rVV10's value), and agree on the sign.", "binding_energy": "The 4 functionals span 0.79 eV (15% of r²SCAN+rVV10's value), and agree on the sign.", "top_over_the_free_atom": "The 4 functionals span 0.86 eV (38% of r²SCAN+rVV10's value), and agree on the sign."}, "rates": {"about": "log₁₀ of the passages a second of an atom at the upper landing, by Arrhenius's law with an assumed, and not calculated, attempt frequency of 10¹³ per second. It leaves out getting away on the far side, and the atom's leaving by easier ways.", "at_100_C": {"r²SCAN+rVV10": -25.4, "HSE06+rVV10": -26.8, "rev-vdW-DF2": -27.2, "RPBE": -28.2, "spread_in_decades": 2.8}, "at_400_C": {"r²SCAN+rVV10": -8.3, "HSE06+rVV10": -9.1, "rev-vdW-DF2": -9.3, "RPBE": -9.8, "spread_in_decades": 1.6}}, "landing_from_above": {"height_A": 1.81, "nearest_neighbours_A": {"S": [2.5, 2.67], "W": [2.54, 2.54, 2.75]}, "guest_hirshfeld_moment_muB": 0.0, "guest_bader_charge_e": 1.17, "largest_move_of_a_sheet_atom_A": 0.23, "cell_moment_muB": {"r²SCAN+rVV10": 0.0, "HSE06+rVV10": 0.0, "rev-vdW-DF2": 0.0, "RPBE": 0.0}, "highest_filled_and_lowest_empty_level_from_the_upper_vacuum_eV": {"r²SCAN+rVV10": [-5.33, -4.4], "HSE06+rVV10": [-5.66, -4.25]}}, "top_of_the_path": {"height_A": -0.61, "nearest_neighbours_A": {"S": [2.45, 2.48, 2.5, 2.68], "W": [2.49, 2.54, 2.7, 2.83]}, "guest_hirshfeld_moment_muB": 0.42, "guest_bader_charge_e": 1.33, "sheet_bonds_opened": ["W–W from 2.84 to 4.27 Å", "S–W from 2.31 to 2.94 Å", "S–W from 2.51 to 3.91 Å"], "sheet_bonds_made": ["S–W from 3.65 to 2.47 Å", "S–W from 3.93 to 2.50 Å"], "largest_move_of_a_sheet_atom_A": 1.9, "cell_moment_muB": {"r²SCAN+rVV10": 2.0, "HSE06+rVV10": 2.0, "rev-vdW-DF2": 2.0, "RPBE": 2.0}, "highest_filled_and_lowest_empty_level_from_the_upper_vacuum_eV": {"r²SCAN+rVV10": [-5.54, -5.09], "HSE06+rVV10": [-5.84, -4.93]}, "energy_of_bending_the_sheet_alone_eV": 4.75}, "path": {"about": "From above to below, in r²SCAN+rVV10, without the finer mesh. Energies count from the landing from above, and the images' include the smearing's entropy.", "steps": [{"minimum_eV": 0.0, "height_A": 1.81, "nearest_neighbours_A": {"S": [2.5, 2.67], "W": [2.54, 2.54, 2.75]}}, {"hop": "not climbed, as it looked far lower than the highest"}, {"minimum_eV": 0.29, "height_A": 1.94, "nearest_neighbours_A": {"W": [2.31, 2.95, 2.96], "S": [2.4, 2.56]}}, {"hop": "not climbed, as it looked far lower than the highest"}, {"minimum_eV": 1.08, "height_A": 0.22, "nearest_neighbours_A": {"S": [2.4, 2.57, 2.57], "W": [2.41, 2.82, 3.0, 3.13, 3.2, 3.35]}}, {"hop": "climbed", "top_eV": 2.79, "images_height_A": [0.22, 0.13, -0.32, -0.61, -1.03, -1.59, -1.77, -1.85], "images_eV": [1.08, 1.01, 1.78, 2.79, 2.37, 1.87, 0.94, 0.47], "images_cell_moment_muB": [0.0, 0.0, 0.0, 2.0, 2.0, 2.0, 2.0, 2.0], "its_dips_relaxed": [{"minimum_eV": 1.01, "height_A": 0.14, "nearest_neighbours_A": {"S": [2.36, 2.52, 2.74], "W": [2.42, 2.78, 2.9, 3.0, 3.05, 3.31]}}]}, {"minimum_eV": 0.47, "height_A": -1.85, "nearest_neighbours_A": {"S": [2.4, 2.44, 2.54], "W": [2.61, 2.61, 2.95, 3.33]}}, {"hop": "not climbed, as it looked far lower than the highest"}, {"minimum_eV": 0.0, "height_A": -1.81, "nearest_neighbours_A": {"S": [2.5, 2.67], "W": [2.54, 2.54, 2.75]}}], "crosses_this_far_from_the_axis_A": 0.8, "higher_paths_tops_eV": [3.03, 3.03]}, "structures": {"about": "Cartesian positions in Å, from r²SCAN+rVV10, of the guest and of 24 of the sheet's atoms about its way.", "cell": [[14.265, 8.236, 0.0], [-14.265, 8.236, 0.0], [0.0, 0.0, 17.0]], "empty": ["W 2.15 -0.56 0.00", "S 3.81 -1.35 1.55", "S 3.81 -1.35 -1.55", "S -3.83 1.38 1.56", "S -3.83 1.38 -1.56", "W -0.69 -0.40 0.00", "W -2.21 2.18 0.00", "S -2.34 4.01 1.55", "S -2.34 4.01 -1.55", "W 0.59 2.14 0.00", "S 2.17 1.25 1.56", "S 2.17 1.25 -1.56", "W -0.79 4.97 0.00", "S 0.74 3.97 1.55", "S 0.74 3.97 -1.55", "W 3.87 2.24 0.00", "W -2.27 -3.11 0.00", "S -0.72 -4.00 1.56", "S -0.72 -4.00 -1.56", "W 0.79 -3.00 0.00", "S -5.47 -1.34 1.55", "W -3.83 -0.41 0.00", "S -2.14 -1.23 1.59", "S -2.14 -1.23 -1.59"], "landing_from_above": ["Ti -1.16 1.02 1.79", "W 2.19 -0.56 0.03", "S 3.84 -1.36 1.58", "S 3.84 -1.35 -1.53", "S -3.80 1.37 1.58", "S -3.90 1.35 -1.60", "W -0.59 -0.58 -0.10", "W -2.31 2.28 -0.09", "S -2.36 4.06 1.51", "S -2.34 4.14 -1.63", "W 0.62 2.13 0.02", "S 2.20 1.26 1.59", "S 2.21 1.23 -1.53", "W -0.79 5.00 -0.02", "S 0.72 3.99 1.56", "S 0.74 3.99 -1.55", "W 3.88 2.24 0.02", "W -2.30 -3.13 -0.02", "S -0.72 -4.02 1.54", "S -0.72 -4.02 -1.57", "W 0.80 -3.02 -0.02", "S -5.47 -1.35 1.56", "W -3.85 -0.43 -0.01", "S -2.14 -1.27 1.58", "S -2.24 -1.29 -1.62"], "top_of_the_path": ["Ti -1.36 0.52 -0.89", "W 2.16 -0.87 -0.08", "S 3.79 -1.41 1.60", "S 3.87 -1.39 -1.55", "S -3.81 1.40 1.55", "S -3.76 1.49 -1.59", "W -0.08 -1.63 -1.31", "W -2.33 2.60 0.07", "S -2.38 4.28 1.71", "S -2.40 4.31 -1.53", "W 0.37 2.42 -0.03", "S 2.00 1.17 1.27", "S 0.92 0.58 -1.80", "W -0.82 5.14 0.06", "S 0.68 4.07 1.64", "S 0.71 4.13 -1.54", "W 3.87 2.26 0.14", "W -2.31 -3.15 -0.19", "S -0.73 -3.98 1.50", "S -0.66 -4.03 -1.71", "W 1.07 -3.34 0.03", "S -5.41 -1.32 1.54", "W -3.91 -0.41 -0.11", "S -1.86 -1.07 0.95", "S -2.50 -1.41 -1.97"]}, "run_times": ["relaxation with r²SCAN+rVV10 in our DFT code (3 atoms): 5 s on 8 vCPUs (AMD EPYC).", "starting structures, relaxed by the learned potential PET-MAD-S 1.6 (77 atoms): 58 s on 4 vCPUs (AMD EPYC).", "r²SCAN+rVV10 relaxations in our DFT code, with searches for lower electronic states, 29 runs (77 to 78 atoms): 67 to 404 s each on 16 vCPUs (AMD EPYC).", "a search for resting places and paths, by the learned potential PET-MAD-S 1.6 (78 atoms): 1,563 s on 8 vCPUs (AMD EPYC).", "r²SCAN+rVV10 climbing elastic band in our DFT code, with a search for lower electronic states at its top, 3 runs (78 atoms): 633 to 1,339 s each on 16 vCPUs (AMD EPYC).", "single points in our DFT code, with searches for lower electronic states, by r²SCAN+rVV10, rev-vdW-DF2, RPBE, 4 runs (1 to 78 atoms): 445 to 799 s each on 16 vCPUs (AMD EPYC, Intel Xeon).", "HSE06+rVV10 single point in our DFT code, started from r²SCAN+rVV10's, with searches for lower electronic states, 3 runs (77 to 78 atoms): 35 to 44 s each on one H200.", "single points in our DFT code, with searches for lower electronic states, by r²SCAN+rVV10 (77 atoms): 443 s on 16 vCPUs (Intel Xeon).", "HSE06+rVV10 single point in our DFT code, started from r²SCAN+rVV10's, with searches for lower electronic states (1 atoms): 19 s on one H100.", "r²SCAN+rVV10 single points of the free atom in our DFT code, from 2 starts of its spin, with searches for lower electronic states (1 atoms): 223 s on 8 vCPUs (Intel Xeon).", "rev-vdW-DF2 single points of the free atom in our DFT code, from 2 starts of its spin, with searches for lower electronic states (1 atoms): 129 s on 8 vCPUs (Intel Xeon).", "RPBE single points of the free atom in our DFT code, from 2 starts of its spin, with searches for lower electronic states (1 atoms): 143 s on 8 vCPUs (Intel Xeon).", "HSE06+rVV10 single points of the free atom in our DFT code, from 2 starts of its spin, with searches for lower electronic states (1 atoms): 151 s on 8 vCPUs (AMD EPYC).", "r²SCAN+rVV10 relaxation of the solid metal in our DFT code (2 atoms): 10 s on 8 vCPUs (AMD EPYC)."]}